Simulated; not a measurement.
{"formula": "Rb2Sc2NpS6", "space_group": "C2/m", "property": "electric field gradients and quadrupole couplings", "method": {"name": "r²SCAN+rVV10", "program": "dft", "known_error": "In our tests on 74 crystals, none a known magnet or with a U, 83 quadrupole couplings lay typically 10% from the measured ones, but small ones can be far off, and in four salts with nearly degenerate d orbitals Fe's Mössbauer splittings were mostly 1.6 to 3 times too large."}, "notes": ["The gradients are for atoms at rest. Vzz is the tensor's principal value of largest size. A coupling is the size of eQVzz/h, for the isotope's tabulated quadrupole moment Q (Stone, IAEA, INDC(NDS)-0833, 2021). A site's number counts its element's sites in the structure's order.", "Spin–orbit coupling is left out, which can move the gradients at and beside Np. In our tests it moved some heavy elements' by next to nothing, and Bi's in Bi₂Se₃ by over half.", "The gradients are those of the magnetic state, whose order, uneven filling of the orbitals or slight distortion can give a site a gradient or an asymmetry that the structure's symmetry forbids. Where it makes a site's atoms differ, the largest is given. An NQR line leaves out the hyperfine field of that order, which would split it.", "The remaining notes are on the crystal's structure and ground state.", "A partly filled 5f shell has several states in r²SCAN, and a calculation can end in one that is up to 0.1 eV per atom above the lowest, with another gap and another ranking of the magnetic orders.", "The ground state's moments on neptunium are the spins alone, without the orbital moments that spin–orbit coupling brings. The real moments on neptunium, and their order, may be quite different, or they may vanish.", "r²SCAN puts the filled 5f levels of neptunium too high and the empty ones too low, so the real gap may be much wider than r²SCAN's.", "With spin–orbit coupling a gap in r²SCAN+rVV10 is usually too narrow, so it needn't be nearer the real one than the gap without.", "r²SCAN+rVV10 can choose the wrong magnetic order, or give one to a crystal that really has none."], "caution": "The crystal's structure or ground state is in some doubt; see the notes after the results.", "values": {"sites": {"Rb": {"Vzz_1e21_V_per_m2": -6.7, "asymmetry": 0.01, "isotope": "87Rb", "quadrupole_coupling_size_MHz": 21.6, "highest_NQR_line_MHz": 10.8}, "Sc": {"Vzz_1e21_V_per_m2": 0.48, "asymmetry": 0.21, "Vzz_axis": "at 55° to its shortest bond (to S)", "isotope": "45Sc", "quadrupole_coupling_size_MHz": 2.53, "highest_NQR_line_MHz": 0.54}, "Np": {"Vzz_1e21_V_per_m2": null}, "S1": {"Vzz_1e21_V_per_m2": -1.1, "asymmetry": 0.74, "isotope": "33S", "quadrupole_coupling_size_MHz": 1.85, "highest_NQR_line_MHz": 1.01}, "S2": {"Vzz_1e21_V_per_m2": -1.02, "asymmetry": 0.77, "isotope": "33S", "quadrupole_coupling_size_MHz": 1.72, "highest_NQR_line_MHz": 0.941}}}, "structure": {"cell": {"a": 6.636, "b": 11.555, "c": 8.056, "beta": 105.95}, "sites": [["Rb", "4g", 0, 0.1662, 0], ["Sc", "4h", 0, 0.3334, 0.5], ["Np", "2c", 0, 0, 0.5], ["S", "4i", 0.282, 0, 0.3159], ["S", "8j", 0.2319, 0.1713, 0.6834]], "relaxed_in": "r²SCAN+rVV10", "starting_structure": "a calculated one from the Alexandria database"}, "ground_state": {"method": "r²SCAN+rVV10", "program": "dft", "energy_above_hull_meV_per_atom": 0, "magnetic_order": "antiferromagnetic", "kind_of_order_is_decided_in_this_method": false}, "notes_on_the_results": {"notes": ["In 10²¹ V/m², Vzz comes out as +17.6 (asymmetry 0.03) at Np. That isn't given as a value, since the f shell may be partly filled, and this calculation can't be relied on for which of its orbitals are filled.", "The remaining notes are on the crystal's structure and ground state.", "The magnetic order is undecided, since the orders that were compared may have ended in different structures or states."]}, "run_times": {"this_property": ["r²SCAN+rVV10 single point with electric field gradients (22 atoms, 90 k-points, spin-polarised): 20 min on 16 vCPUs (Intel Xeon)."]}}